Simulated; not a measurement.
{"formula": "SrSn2Bi", "space_group": "P4/mmm", "property": "Bader charges", "method": {"name": "r²SCAN+rVV10, with Bader's analysis of the density", "program": "our DFT code", "known_error": "In our tests on over 100 crystals, our DFT code's and VASP's mean charges of an element differed by 0.01 e in the median, and by about 0.3 e at most, in perchlorates, where our DFT code's match a calculation with all the electrons."}, "notes": ["A Bader charge is not an oxidation state: in a salt it's usually smaller, and in an alloy it also counts how the atoms share the space.", "Our own script averages the atoms' charges, and gives any maximum of the density on a bond between two like atoms of a non-metal or metalloid to those atoms.", "Electrons between the atoms, as in an electride, count as an atom's unless the density has a maximum there.", "The values leave out spin–orbit coupling."], "structure": {"cell": {"a": 4.809, "c": 5.078}, "sites": [["Sr", "1a", 0, 0, 0], ["Sn", "2e", 0, 0.5, 0.5], ["Bi", "1c", 0.5, 0.5, 0]], "relaxed_in": "r²SCAN+rVV10", "starting_structure": "a calculated one from the Alexandria database"}, "values": {"mean_charges_e": {"Sr": 1.31, "Sn": -0.35, "Bi": -0.61}, "mean_basin_volumes_Å3": {"Sr": 19.1, "Sn": 31.6, "Bi": 35.1}}, "ground_state": {"method": "r²SCAN+rVV10", "program": "our DFT code", "energy_above_hull_meV_per_atom": 78, "magnetic_order": "none"}, "run_times": {"this_property": ["Our DFT code, r²SCAN+rVV10 single point with Bader charges (4 atoms, 1,764 k-points): 22 s on 4 vCPUs (AMD EPYC)."]}}